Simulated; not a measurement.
{"formula": "MgTeO4", "space_group": "P2_1/c", "property": "effective masses", "method": {"name": "r²SCAN without spin–orbit coupling or phonons, as the bare bands' conductivity masses, averaged over each edge's carriers at 300 K", "program": "The DFT code and BoltzTraP2 26.3.1", "known_error": "In our tests against HSE06 with spin–orbit coupling, r²SCAN's mean masses were 8% off for the electrons of 12 semiconductors and 13% off for the holes of nine, which were mostly too light."}, "notes": ["A carrier's mass is the harmonic mean over directions.", "The distance to the next band is the least at one k-point, among the states within 0.1 eV of the edge.", "The remaining notes are on the crystal's structure and ground state.", "The gap in r²SCAN is typically 20 to 30% too narrow, by our tests."], "structure": {"cell": {"a": 5.581, "b": 4.675, "c": 5.561, "beta": 112.76}, "sites": [["Mg", "2a", 0, 0, 0], ["Te", "2d", 0.5, 0, 0.5], ["O", "4e", 0.1787, 0.1785, 0.3665], ["O", "4e", 0.3539, 0.7196, 0.6717]], "relaxed_in": "r²SCAN", "starting_structure": "a calculated one from the Alexandria database"}, "values": {"electron_mass_mₑ": 0.46, "electron_masses_by_direction_mₑ": {"at 2° from the normal to the ab plane": 0.4, "at 2° from a": 0.44, "along b": 0.57}, "electron_density_of_states_mass_mₑ": 0.45, "effective_density_of_conduction_states_at_300_K_per_cm3": 7.5e+18, "conduction_bottom_at": "Γ", "distance_to_the_next_conduction_band_eV": 3.02, "hole_mass_mₑ": 2.0, "hole_masses_by_direction_mₑ": {"at 7° from c": 1.6, "along b": 1.7, "at 7° from the normal to the bc plane": 3.0}, "hole_density_of_states_mass_mₑ": 2.0, "effective_density_of_valence_states_at_300_K_per_cm3": 6.9e+19, "valence_top_at": "Γ", "distance_to_the_next_valence_band_eV": 0.23}, "ground_state": {"method": "r²SCAN", "program": "dft", "energy_above_hull_meV_per_atom": 0, "magnetic_order": "none"}, "run_times": {"this_property": ["r²SCAN single point with band energies, 5 runs (12 atoms, 64 k-points): from 6 s to 10 s (both of those: bands at 320 k-points) on 16 vCPUs (AMD EPYC), summing to 43 s.", "BoltzTraP2, band interpolation and Boltzmann transport (12 atoms, 3 bands, 480 irreducible k-points): 7 s on 4 vCPUs (Intel Xeon).", "Together these used 12 vCPU-minutes."]}}